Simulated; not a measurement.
{"material": "InBi on Ge(111)", "family": "metallic compounds on silicon and germanium", "design": {"semiconductor": "Ge", "face": "(111)", "contact": "InBi"}, "name": "InBi on Ge(111)", "semiconductor": "Ge", "semiconductor_face": "(111)", "contact": "InBi", "contact_structure": "relaxed from COD 9008957", "contact_space_group": "P4/nmm", "spin": "none, so any magnetic order is left out", "terminating_element": null, "segregated_element": null, "method": "Periodic cells of alternating semiconductor and contact, each with two interfaces and its own orientation of the contact, which takes the strain. The learned potential PET-MAD chose each cell's endings and arrangement. Our DFT code then relaxed all but the semiconductor's middle in r²SCAN (PAW, 480 eV). A barrier joins r²SCAN's Fermi level to the bulk's HSE06 band edges through the electrostatic potential in that middle, with spin–orbit coupling in the valence edge. It and the interface energy are means of the cell's two interfaces. The interface energy is against the bulk semiconductor and the strained contact, whose strain energy is the learned potential's, at the chemical potentials given, which are in the middle of any range that is left free, and against the pure element for any added atoms. That with no reservoir has each cell at the potentials that favour it least, of those that the two crystals allow. A relaxation has settled once its forces are under 0.12 eV/Å and the next step promises under 0.03 eV, or once they are under 0.35 eV/Å and two steps have gained under 0.03 eV.", "check_against_measurements": {"summary": "This method failed its comparison with measurements on such contacts. Against published barriers of 12 compound contacts on Si and Ge, half of them sputtered nitrides and most with one reading, it was 0.30 eV off (root mean square). The difference between two contacts was 0.36 eV off, which is worse than the 0.26 eV of predicting none, and had the right sign in only 7 of 18 pairs that differ by 0.2 eV or more. Three of the nitrides, including the worst miss, had an amorphous layer at the interface, which the calculation lacks, but it fails without them too. SiGe and interface energies are unchecked. So these values are this method's, and aren't known to be a real contact's.", "properties": {}}, "known_limit": "In the comparison with measurements, six of the seven contacts on Ge whose electron barriers were calculated under 0.35 eV measure 0.49 to 0.60 eV. So a low calculated electron barrier on Ge, or a high one for holes, is probably not a real contact's.", "notes": ["every interface is clean and at 0 K; the search lets the outer 3 to 4 Å of each crystal mix, which for a reactive metal can take up most or all of the contact, as that may be only 11 Å thick", "the search is short and can miss the lowest arrangement, and the barriers have no image lowering or band bending", "the k-mesh is shifted to leave out the zone's centre, so states at a band's very edge aren't sampled; a negative barrier means that the Fermi level lies in the band, and its size is rough", "VASP supplied the band edges' small steps from the k-mesh to the true extrema, and the spin–orbit shift"], "caution": "Some of these results are doubtful; see the notes after them.", "electron_barrier_eV": 0.65, "hole_barrier_eV": 0.01, "hse06_band_gap_eV": 0.65, "interface_energy_J_per_m2": 0.44, "interface_energy_with_no_reservoir_J_per_m2": 0.45, "values_are": "means over the cells", "cells_without_a_result": 0, "barrier_standard_error_eV": 0.08, "barrier_standard_error_is": "from the 0.14 eV by which such a contact's cells usually scatter", "chemical_potentials_against_the_elements_eV": {"Ge": 0.0, "In": -0.03, "Bi": -0.03}, "cells": [{"contact_face": "(001)", "contact_strains_percent": [1.1, -2.7], "area_angstrom2": 69.7, "formula": "Bi18Ge80In24", "electron_barrier_eV": 0.76, "hole_barrier_eV": -0.11, "interface_energy_J_per_m2": 0.35, "k_mesh": [4, 4, 1], "largest_force_eV_per_angstrom": 0.094, "relaxation_settled": true, "thickest_mixed_layer_angstrom": 0.0, "contact_atoms": 42, "contact_atoms_over_3.6_angstrom_from_the_semiconductors": 32, "structure_from_the_learned_potential": {"lattice_angstrom": [[0.0, 6.951, 0.0], [-10.033, -3.476, 0.0], [0.075, 2.63, 46.172]], "species": ["Bi", "Bi", "Bi", "In", "In", "In", "In", "In", "In", "Ge", "Ge", "Ge", "Ge", "Ge", "Ge", "Ge", "Ge", "Ge", "Ge", "Ge", "Ge", "Ge", "Ge", "Ge", "Ge", "Ge", "Ge", "Ge", "Ge", "Ge", "Ge", "Ge", "Ge", "Ge", "Ge", "Ge", "Ge", "Ge", "Ge", "Ge", "Ge", "Ge", "Ge", "Ge", "Ge", "Ge", "Ge", "Ge", "Ge", "Ge", "Ge", "Ge", "Ge", "Ge", "Ge", "Ge", "Ge", "Ge", "Ge", "Ge", "Ge", "Ge", "Ge", "Ge", "Ge", "Ge", "Ge", "Ge", "Ge", "Ge", "Ge", "Ge", "Ge", "Ge", "Ge", "Ge", "Ge", "Ge", "Ge", "Ge", "Ge", "Ge", "Ge", "Ge", "Ge", "Ge", "Ge", "Ge", "Ge", "In", "In", "In", "In", "In", "In", "Bi", "Bi", "Bi", "Bi", "Bi", "Bi", "In", "In", "In", "In", "In", "In", "Bi", "Bi", "Bi", "Bi", "Bi", "Bi", "In", "In", "In", "In", "In", "In", "Bi", "Bi", "Bi"], "cartesian_positions_angstrom": [[-0.204, 0.183, -16.446], [-3.992, 4.175, -16.287], [-6.908, 0.634, -16.176], [-0.948, 4.172, -15.844], [-4.425, 1.724, -14.651], [-2.545, -0.472, -14.612], [-9.181, -1.145, -14.602], [-7.975, 2.834, -14.548], [-6.021, -1.632, -14.448], [-2.029, 5.837, -12.027], [-9.951, -1.169, -11.999], [-4.097, 2.27, -11.99], [-8.028, 2.344, -11.917], [-5.955, -1.175, -11.84], [-2.014, 3.47, -11.263], [-0.014, 6.953, -11.098], [-7.994, 0.012, -11.078], [-3.974, 0.009, -11.007], [-6.022, 3.468, -11.004], [-2.0, 3.472, -8.729], [-0.008, 6.956, -8.627], [-8.022, 0.009, -8.611], [-4.0, -0.001, -8.57], [-6.012, 3.469, -8.565], [-0.014, 4.632, -7.805], [-1.998, 1.181, -7.79], [-3.985, 4.622, -7.788], [-8.031, -2.314, -7.785], [-6.016, 1.152, -7.767], [-8.027, -2.317, -5.325], [-4.013, 4.634, -5.325], [-6.02, 1.158, -5.325], [0.0, 4.634, -5.325], [-2.007, 1.158, -5.325], [-6.02, -1.158, -4.506], [-2.007, 5.793, -4.506], [-4.013, 2.317, -4.506], [-8.027, 2.317, -4.506], [0.0, 2.317, -4.506], [-6.02, -1.158, -2.048], [-2.007, 5.793, -2.048], [-4.013, 2.317, -2.048], [-8.027, 2.317, -2.048], [0.0, 2.317, -2.048], [-4.013, 0.0, -1.229], [0.0, 6.951, -1.229], [-2.007, 3.476, -1.229], [-6.02, 3.476, -1.229], [-8.027, 0.0, -1.229], [-4.013, 0.0, 1.229], [0.0, 6.951, 1.229], [-2.007, 3.476, 1.229], [-6.02, 3.476, 1.229], [-8.027, 0.0, 1.229], [-2.007, 1.158, 2.048], [-8.027, -2.317, 2.048], [0.0, 4.634, 2.048], [-4.013, 4.634, 2.048], [-6.02, 1.158, 2.048], [-2.007, 1.158, 4.506], [-8.027, -2.317, 4.506], [0.0, 4.634, 4.506], [-4.013, 4.634, 4.506], [-6.02, 1.158, 4.506], [0.0, 2.317, 5.325], [-6.02, -1.158, 5.325], [-8.027, 2.317, 5.325], [-2.007, 5.793, 5.325], [-4.013, 2.317, 5.325], [-6.023, -1.151, 7.767], [-8.039, 2.315, 7.785], [-3.993, 2.33, 7.788], [-2.007, 5.77, 7.79], [-0.022, 2.322, 7.805], [-6.02, 3.482, 8.566], [-4.009, 0.002, 8.572], [-8.03, -0.008, 8.612], [-0.018, 6.947, 8.622], [-2.01, 3.48, 8.731], [-6.038, 3.483, 11.005], [-3.989, -0.008, 11.01], [-8.005, -0.008, 11.078], [-0.029, -0.002, 11.091], [-2.031, 3.482, 11.266], [-5.969, 1.176, 11.846], [-8.047, -2.342, 11.911], [-4.117, 4.681, 11.994], [-9.968, 1.169, 11.996], [-2.042, 1.112, 12.026], [-6.048, 1.64, 14.456], [-7.984, -2.846, 14.537], [-9.215, 1.156, 14.6], [-2.554, 0.459, 14.606], [-4.451, 5.222, 14.66], [-0.956, 2.764, 15.838], [-6.937, -0.637, 16.174], [-4.0, 2.767, 16.289], [-0.221, 6.776, 16.458], [-0.214, 3.148, 18.73], [-6.966, 3.12, 18.393], [-3.587, -0.38, 18.36], [-8.545, 1.47, 20.473], [-5.27, 4.822, 20.239], [-1.99, 1.306, 20.342], [-8.6, -2.209, 20.43], [-5.294, 1.317, 20.218], [-2.034, 4.88, 20.391], [-6.911, -0.429, 22.223], [-3.68, 3.031, 22.209], [-0.359, 6.564, 22.321], [-0.349, 3.104, 23.841], [-6.897, 3.136, 23.935], [-3.674, -0.328, 23.956], [-8.548, 1.259, 25.689], [-5.272, 4.846, 25.921], [-2.0, 1.426, 25.805], [-8.574, -2.012, 25.712], [-5.285, 1.398, 25.938], [-2.021, 4.789, 25.778], [-6.966, -0.375, 27.774], [-3.595, 3.113, 27.809], [-0.21, 6.561, 27.415]]}, "structure_relaxed_in_r2scan": {"lattice_angstrom": [[0.0, 6.951, 0.0], [-10.033, -3.476, 0.0], [0.154, 2.583, 46.102]], "species": ["Bi", "Bi", "Bi", "In", "In", "In", "In", "In", "In", "Ge", "Ge", "Ge", "Ge", "Ge", "Ge", "Ge", "Ge", "Ge", "Ge", "Ge", "Ge", "Ge", "Ge", "Ge", "Ge", "Ge", "Ge", "Ge", "Ge", "Ge", "Ge", "Ge", "Ge", "Ge", "Ge", "Ge", "Ge", "Ge", "Ge", "Ge", "Ge", "Ge", "Ge", "Ge", "Ge", "Ge", "Ge", "Ge", "Ge", "Ge", "Ge", "Ge", "Ge", "Ge", "Ge", "Ge", "Ge", "Ge", "Ge", "Ge", "Ge", "Ge", "Ge", "Ge", "Ge", "Ge", "Ge", "Ge", "Ge", "Ge", "Ge", "Ge", "Ge", "Ge", "Ge", "Ge", "Ge", "Ge", "Ge", "Ge", "Ge", "Ge", "Ge", "Ge", "Ge", "Ge", "Ge", "Ge", "Ge", "In", "In", "In", "In", "In", "In", "Bi", "Bi", "Bi", "Bi", "Bi", "Bi", "In", "In", "In", "In", "In", "In", "Bi", "Bi", "Bi", "Bi", "Bi", "Bi", "In", "In", "In", "In", "In", "In", "Bi", "Bi", "Bi"], "cartesian_positions_angstrom": [[-0.347, 0.344, -16.332], [-4.036, 4.12, -16.318], [-7.01, 0.634, -16.264], [-0.965, 4.135, -15.759], [-4.544, 1.807, -14.585], [-2.56, -0.494, -14.493], [-9.098, -1.107, -14.482], [-8.313, 2.582, -14.502], [-5.688, -1.284, -14.421], [-2.04, 5.85, -11.933], [-9.961, -1.138, -11.922], [-4.091, 2.282, -11.95], [-8.068, 2.363, -11.856], [-5.981, -1.147, -11.803], [-2.026, 3.479, -11.224], [-0.034, 6.979, -11.048], [-8.007, 0.029, -11.036], [-3.998, 0.022, -10.973], [-6.036, 3.474, -11.032], [-2.01, 3.473, -8.698], [-0.016, 6.969, -8.59], [-8.021, 0.022, -8.579], [-4.014, 0.008, -8.541], [-6.03, 3.48, -8.577], [-0.02, 4.635, -7.804], [-2.009, 1.181, -7.781], [-4.003, 4.621, -7.794], [-8.037, -2.309, -7.783], [-6.021, 1.166, -7.763], [-8.027, -2.317, -5.325], [-4.013, 4.634, -5.325], [-6.02, 1.158, -5.325], [0.0, 4.634, -5.325], [-2.007, 1.158, -5.325], [-6.02, -1.158, -4.506], [-2.007, 5.793, -4.506], [-4.013, 2.317, -4.506], [-8.027, 2.317, -4.506], [0.0, 2.317, -4.506], [-6.02, -1.158, -2.048], [-2.007, 5.793, -2.048], [-4.013, 2.317, -2.048], [-8.027, 2.317, -2.048], [0.0, 2.317, -2.048], [-4.013, 0.0, -1.229], [0.0, 6.951, -1.229], [-2.007, 3.476, -1.229], [-6.02, 3.476, -1.229], [-8.027, 0.0, -1.229], [-4.013, 0.0, 1.229], [0.0, 6.951, 1.229], [-2.007, 3.476, 1.229], [-6.02, 3.476, 1.229], [-8.027, 0.0, 1.229], [-2.007, 1.158, 2.048], [-8.027, -2.317, 2.048], [0.0, 4.634, 2.048], [-4.013, 4.634, 2.048], [-6.02, 1.158, 2.048], [-2.007, 1.158, 4.506], [-8.027, -2.317, 4.506], [0.0, 4.634, 4.506], [-4.013, 4.634, 4.506], [-6.02, 1.158, 4.506], [0.0, 2.317, 5.325], [-6.02, -1.158, 5.325], [-8.027, 2.317, 5.325], [-2.007, 5.793, 5.325], [-4.013, 2.317, 5.325], [-6.0, -1.161, 7.765], [-8.02, 2.315, 7.781], [-3.984, 2.332, 7.798], [-1.989, 5.772, 7.783], [0.001, 2.32, 7.804], [-6.014, 3.474, 8.576], [-3.989, -0.006, 8.55], [-7.999, -0.015, 8.577], [0.003, 6.94, 8.594], [-1.986, 3.48, 8.705], [-5.995, 3.492, 11.029], [-3.953, -0.027, 10.983], [-7.968, -0.014, 11.034], [0.0, -0.011, 11.053], [-1.992, 3.48, 11.233], [-5.935, 1.161, 11.79], [-8.025, -2.344, 11.852], [-4.057, 4.663, 11.974], [-9.92, 1.156, 11.92], [-2.0, 1.109, 11.956], [-5.565, 1.258, 14.396], [-8.312, -2.42, 14.498], [-9.108, 1.121, 14.492], [-2.501, 0.445, 14.517], [-4.454, 5.179, 14.612], [-1.015, 2.877, 15.719], [-6.999, -0.472, 16.245], [-4.008, 2.824, 16.333], [-0.218, 6.709, 16.334], [-0.224, 3.12, 18.665], [-6.997, 3.085, 18.431], [-3.639, -0.389, 18.406], [-8.61, 1.445, 20.481], [-5.316, 4.82, 20.274], [-2.024, 1.321, 20.36], [-8.642, -2.23, 20.445], [-5.325, 1.314, 20.272], [-2.063, 4.84, 20.397], [-6.97, -0.434, 22.272], [-3.757, 3.039, 22.273], [-0.419, 6.538, 22.368], [-0.387, 3.033, 23.76], [-6.959, 3.075, 23.855], [-3.754, -0.396, 23.855], [-8.591, 1.203, 25.637], [-5.311, 4.793, 25.849], [-2.032, 1.351, 25.744], [-8.611, -2.058, 25.686], [-5.309, 1.353, 25.871], [-2.042, 4.762, 25.724], [-6.982, -0.423, 27.712], [-3.612, 3.076, 27.719], [-0.224, 6.511, 27.417]]}}, {"contact_face": "(111)", "contact_strains_percent": [1.1, -5.3], "area_angstrom2": 41.8, "formula": "Bi10Ge48In11", "electron_barrier_eV": 0.52, "hole_barrier_eV": 0.14, "interface_energy_J_per_m2": 0.48, "k_mesh": [4, 4, 1], "largest_force_eV_per_angstrom": 0.067, "relaxation_settled": true, "thickest_mixed_layer_angstrom": 0.0, "contact_atoms": 21, "contact_atoms_over_3.6_angstrom_from_the_semiconductors": 14, "structure_from_the_learned_potential": {"lattice_angstrom": [[0.0, 6.951, 0.0], [-6.02, -3.476, 0.0], [3.061, 2.709, 42.261]], "species": ["Bi", "In", "In", "Bi", "Bi", "In", "Ge", "Ge", "Ge", "Ge", "Ge", "Ge", "Ge", "Ge", "Ge", "Ge", "Ge", "Ge", "Ge", "Ge", "Ge", "Ge", "Ge", "Ge", "Ge", "Ge", "Ge", "Ge", "Ge", "Ge", "Ge", "Ge", "Ge", "Ge", "Ge", "Ge", "Ge", "Ge", "Ge", "Ge", "Ge", "Ge", "Ge", "Ge", "Ge", "Ge", "Ge", "Ge", "Ge", "Ge", "Ge", "Ge", "Ge", "Ge", "In", "Bi", "Bi", "In", "In", "In", "Bi", "Bi", "Bi", "In", "In", "Bi", "Bi", "In", "In"], "cartesian_positions_angstrom": [[-0.707, 0.311, -18.419], [-4.504, 0.098, -16.065], [-1.497, 3.647, -15.879], [-1.943, -0.642, -14.703], [-4.053, 2.711, -14.668], [-5.93, -1.944, -14.478], [-1.993, 5.812, -11.958], [-6.005, -1.199, -11.927], [-4.013, 2.322, -11.924], [-1.986, 3.473, -11.125], [-4.011, -0.013, -11.105], [-6.017, 3.472, -11.02], [-2.003, 3.485, -8.643], [-4.006, 0.007, -8.63], [-6.017, 3.463, -8.576], [-2.006, 1.168, -7.789], [-4.006, 4.64, -7.789], [-6.017, 1.146, -7.78], [-2.007, 1.158, -5.325], [-4.013, -2.317, -5.325], [0.0, 4.634, -5.325], [0.0, 2.317, -4.506], [-2.007, 5.793, -4.506], [-4.013, 2.317, -4.506], [0.0, 2.317, -2.048], [-2.007, -1.158, -2.048], [-4.013, 2.317, -2.048], [-4.013, 0.0, -1.229], [0.0, 6.951, -1.229], [-2.007, 3.476, -1.229], [-4.013, 0.0, 1.229], [0.0, 0.0, 1.229], [-2.007, 3.476, 1.229], [-2.007, 1.158, 2.048], [-4.013, 4.634, 2.048], [0.0, 4.634, 2.048], [-2.007, 1.158, 4.506], [-4.013, -2.317, 4.506], [0.0, 4.634, 4.506], [0.0, 2.317, 5.325], [-2.007, 5.793, 5.325], [-4.013, 2.317, 5.325], [-6.016, -1.15, 7.787], [-2.025, -1.151, 7.787], [-4.02, 2.31, 7.79], [-2.013, 3.479, 8.594], [-0.011, 6.957, 8.591], [-4.02, 0.001, 8.676], [-2.031, 3.494, 11.046], [-6.017, -3.458, 11.041], [-4.029, -0.016, 11.176], [-1.99, 1.187, 11.922], [-0.043, 4.667, 11.931], [-4.026, 4.589, 12.004], [-4.029, 3.55, 14.556], [-1.714, 1.43, 14.656], [-0.321, 4.949, 14.657], [-4.048, -0.426, 15.158], [-3.792, 4.688, 17.572], [-3.721, 0.966, 17.963], [-1.347, 2.942, 17.993], [-0.202, 6.409, 18.17], [-3.362, -0.665, 20.753], [-5.738, 1.232, 20.706], [-5.797, -2.406, 20.735], [-2.248, 2.978, 20.998], [-4.951, 2.807, 23.43], [-1.273, 1.308, 23.59], [-1.398, 4.522, 23.72]]}, "structure_relaxed_in_r2scan": {"lattice_angstrom": [[0.0, 6.951, 0.0], [-6.02, -3.476, 0.0], [3.051, 2.781, 42.185]], "species": ["Bi", "In", "In", "Bi", "Bi", "In", "Ge", "Ge", "Ge", "Ge", "Ge", "Ge", "Ge", "Ge", "Ge", "Ge", "Ge", "Ge", "Ge", "Ge", "Ge", "Ge", "Ge", "Ge", "Ge", "Ge", "Ge", "Ge", "Ge", "Ge", "Ge", "Ge", "Ge", "Ge", "Ge", "Ge", "Ge", "Ge", "Ge", "Ge", "Ge", "Ge", "Ge", "Ge", "Ge", "Ge", "Ge", "Ge", "Ge", "Ge", "Ge", "Ge", "Ge", "Ge", "In", "Bi", "Bi", "In", "In", "In", "Bi", "Bi", "Bi", "In", "In", "Bi", "Bi", "In", "In"], "cartesian_positions_angstrom": [[-0.838, 0.421, -18.434], [-4.44, -0.017, -16.122], [-1.644, 3.622, -15.69], [-1.859, -0.532, -14.645], [-4.226, 2.566, -14.613], [-5.862, -1.866, -14.459], [-2.001, 5.839, -11.907], [-6.007, -1.186, -11.898], [-4.045, 2.312, -11.863], [-1.993, 3.474, -11.138], [-4.015, -0.013, -11.065], [-6.019, 3.481, -10.993], [-2.014, 3.495, -8.646], [-4.023, 0.011, -8.602], [-6.031, 3.477, -8.555], [-2.014, 1.176, -7.79], [-4.006, 4.639, -7.786], [-6.026, 1.152, -7.78], [-2.007, 1.158, -5.325], [-4.013, -2.317, -5.325], [0.0, 4.634, -5.325], [0.0, 2.317, -4.506], [-2.007, 5.793, -4.506], [-4.013, 2.317, -4.506], [0.0, 2.317, -2.048], [-2.007, -1.158, -2.048], [-4.013, 2.317, -2.048], [-4.013, 0.0, -1.229], [0.0, 6.951, -1.229], [-2.007, 3.476, -1.229], [-4.013, 0.0, 1.229], [0.0, 0.0, 1.229], [-2.007, 3.476, 1.229], [-2.007, 1.158, 2.048], [-4.013, 4.634, 2.048], [0.0, 4.634, 2.048], [-2.007, 1.158, 4.506], [-4.013, -2.317, 4.506], [0.0, 4.634, 4.506], [0.0, 2.317, 5.325], [-2.007, 5.793, 5.325], [-4.013, 2.317, 5.325], [-6.014, -1.133, 7.785], [-1.998, -1.138, 7.793], [-4.0, 2.331, 7.789], [-1.994, 3.494, 8.614], [0.028, 6.976, 8.585], [-4.001, 0.009, 8.623], [-1.999, 3.53, 11.088], [-5.956, -3.415, 11.044], [-3.99, 0.011, 11.104], [-1.953, 1.181, 11.852], [0.029, 4.696, 11.869], [-3.979, 4.646, 12.056], [-3.807, 3.262, 14.629], [-1.793, 0.922, 14.603], [-0.225, 5.037, 14.6], [-4.274, -0.724, 14.749], [-3.749, 4.701, 17.397], [-3.986, 0.727, 17.828], [-1.633, 2.609, 17.841], [-0.146, 6.56, 18.099], [-3.298, -0.728, 20.77], [-5.578, 1.3, 20.581], [-5.719, -2.439, 20.72], [-2.078, 3.195, 20.911], [-5.074, 2.675, 23.465], [-1.295, 1.341, 23.423], [-1.605, 4.659, 23.818]]}}, {"contact_face": "(100)", "contact_strains_percent": [-0.7, -5.4], "area_angstrom2": 97.6, "formula": "Bi26Ge112In28", "electron_barrier_eV": 0.66, "hole_barrier_eV": -0.0, "interface_energy_J_per_m2": 0.5, "k_mesh": [4, 4, 1], "largest_force_eV_per_angstrom": 0.055, "relaxation_settled": true, "thickest_mixed_layer_angstrom": 0.0, "contact_atoms": 54, "contact_atoms_over_3.6_angstrom_from_the_semiconductors": 40, "structure_from_the_learned_potential": {"lattice_angstrom": [[-2.007, 10.427, 0.0], [-8.027, -6.951, 0.0], [-2.029, -4.602, 44.246]], "species": ["Bi", "Bi", "In", "In", "In", "In", "Bi", "Bi", "In", "In", "Bi", "Bi", "Bi", "In", "In", "Ge", "Ge", "Ge", "Ge", "Ge", "Ge", "Ge", "Ge", "Ge", "Ge", "Ge", "Ge", "Ge", "Ge", "Ge", "Ge", "Ge", "Ge", "Ge", "Ge", "Ge", "Ge", "Ge", "Ge", "Ge", "Ge", "Ge", "Ge", "Ge", "Ge", "Ge", "Ge", "Ge", "Ge", "Ge", "Ge", "Ge", "Ge", "Ge", "Ge", "Ge", "Ge", "Ge", "Ge", "Ge", "Ge", "Ge", "Ge", "Ge", "Ge", "Ge", "Ge", "Ge", "Ge", "Ge", "Ge", "Ge", "Ge", "Ge", "Ge", "Ge", "Ge", "Ge", "Ge", "Ge", "Ge", "Ge", "Ge", "Ge", "Ge", "Ge", "Ge", "Ge", "Ge", "Ge", "Ge", "Ge", "Ge", "Ge", "Ge", "Ge", "Ge", "Ge", "Ge", "Ge", "Ge", "Ge", "Ge", "Ge", "Ge", "Ge", "Ge", "Ge", "Ge", "Ge", "Ge", "Ge", "Ge", "Ge", "Ge", "Ge", "Ge", "Ge", "Ge", "Ge", "Ge", "Ge", "Ge", "Ge", "Ge", "Ge", "Ge", "In", "In", "Bi", "Bi", "Bi", "In", "In", "Bi", "Bi", "In", "In", "In", "In", "Bi", "Bi", "In", "In", "In", "In", "Bi", "Bi", "Bi", "Bi", "Bi", "Bi", "Bi", "Bi", "In", "In", "In", "In", "In", "In", "In", "In", "Bi", "Bi", "Bi", "Bi"], "cartesian_positions_angstrom": [[-3.862, 4.35, -17.58], [-4.587, -2.691, -17.679], [-7.855, 3.919, -17.03], [-0.747, 4.31, -16.904], [-4.555, 0.481, -17.131], [-3.632, 7.46, -16.646], [-7.684, 0.717, -16.792], [-0.722, 1.134, -16.757], [-2.689, -0.851, -14.768], [-2.509, 5.372, -14.699], [-5.891, -1.598, -14.62], [-6.321, 5.857, -14.584], [-3.847, 2.432, -14.54], [-6.839, 2.584, -14.516], [-7.422, -4.305, -14.538], [-2.034, -1.135, -12.089], [-2.035, 5.778, -12.042], [-7.951, 2.337, -12.049], [-5.997, -1.201, -11.881], [-8.014, -4.603, -11.951], [-3.998, 2.304, -11.813], [-6.055, 5.77, -11.84], [-8.04, 0.01, -11.19], [-1.996, 10.415, -11.218], [-4.012, 6.984, -11.152], [-3.981, -0.032, -11.042], [-1.986, 3.499, -11.064], [-6.023, 3.454, -10.994], [-6.04, -3.495, -10.979], [-8.036, 0.007, -8.683], [-2.0, 10.417, -8.7], [-3.999, 6.961, -8.661], [-4.005, -0.008, -8.591], [-1.986, 3.483, -8.604], [-6.014, 3.478, -8.557], [-6.02, -3.477, -8.548], [-2.001, 8.117, -7.805], [-1.986, 1.153, -7.798], [-6.029, 1.146, -7.789], [-3.996, 4.649, -7.788], [-8.024, -2.293, -7.779], [-3.994, -2.324, -7.778], [-8.043, 4.62, -7.78], [-8.027, -2.317, -5.325], [-2.007, 8.11, -5.325], [-6.02, 1.158, -5.325], [-8.027, 4.634, -5.325], [-2.007, 1.158, -5.325], [-4.013, 4.634, -5.325], [-4.013, -2.317, -5.325], [-6.02, -1.158, -4.506], [-8.027, 2.317, -4.506], [-4.013, 2.317, -4.506], [-6.02, 5.793, -4.506], [-8.027, -4.634, -4.506], [-2.007, 5.793, -4.506], [-2.007, -1.158, -4.506], [-6.02, -1.158, -2.048], [-8.027, 2.317, -2.048], [-4.013, 2.317, -2.048], [-6.02, 5.793, -2.048], [-8.027, -4.634, -2.048], [-2.007, 5.793, -2.048], [-2.007, -1.158, -2.048], [-4.013, 0.0, -1.229], [-6.02, 3.476, -1.229], [-2.007, 3.476, -1.229], [-4.013, 6.951, -1.229], [-6.02, -3.476, -1.229], [-8.027, 0.0, -1.229], [-2.007, 10.427, -1.229], [-4.013, 0.0, 1.229], [-6.02, 3.476, 1.229], [-2.007, 3.476, 1.229], [-4.013, 6.951, 1.229], [-6.02, -3.476, 1.229], [-8.027, 0.0, 1.229], [0.0, 0.0, 1.229], [-2.007, 1.158, 2.048], [-4.013, 4.634, 2.048], [-8.027, -2.317, 2.048], [-2.007, 8.11, 2.048], [-4.013, -2.317, 2.048], [-6.02, 1.158, 2.048], [-8.027, 4.634, 2.048], [-2.007, 1.158, 4.506], [-4.013, 4.634, 4.506], [-8.027, -2.317, 4.506], [-2.007, 8.11, 4.506], [-4.013, -2.317, 4.506], [-6.02, 1.158, 4.506], [-8.027, 4.634, 4.506], [-8.027, -4.634, 5.325], [-2.007, 5.793, 5.325], [-6.02, -1.158, 5.325], [-8.027, 2.317, 5.325], [-2.007, -1.158, 5.325], [-4.013, 2.317, 5.325], [-6.02, 5.793, 5.325], [-4.015, 2.314, 7.782], [-2.005, -1.156, 7.782], [-6.032, 5.798, 7.786], [-8.036, -4.64, 7.783], [-8.034, 2.293, 7.787], [-1.988, 5.806, 7.795], [-6.046, -1.149, 7.798], [-6.034, 3.467, 8.575], [-2.01, 3.486, 8.602], [-4.009, 6.954, 8.591], [-6.043, -3.469, 8.612], [-4.023, -0.009, 8.6], [-10.025, 3.467, 8.615], [-8.029, 0.007, 8.733], [-6.057, 3.456, 11.021], [-2.011, 3.488, 11.062], [-3.999, 6.968, 11.044], [-6.072, -3.486, 11.078], [-4.048, -0.008, 11.059], [-10.021, 3.438, 11.083], [-8.043, 0.021, 11.277], [-4.061, 4.632, 11.839], [-2.005, 1.139, 11.831], [-8.032, 4.627, 11.933], [-4.037, -2.347, 11.881], [-5.969, 1.201, 12.039], [-8.062, -2.341, 12.051], [-2.072, 8.134, 12.089], [-4.837, 1.525, 14.493], [-7.418, 4.912, 14.524], [-1.851, 1.289, 14.549], [-4.307, 4.75, 14.581], [-3.981, -2.745, 14.629], [-8.494, -2.726, 14.714], [-2.764, 8.42, 14.759], [-8.782, 3.47, 16.766], [-5.694, -0.392, 16.749], [-9.664, -0.614, 16.628], [-2.584, -0.673, 17.114], [-6.784, -3.808, 16.91], [-5.877, 2.783, 17.039], [-4.622, 6.599, 17.683], [-1.895, 3.24, 17.57], [-7.585, 4.412, 19.504], [-3.171, 8.1, 19.783], [-8.362, -2.364, 19.71], [-4.56, 0.793, 19.432], [-5.309, -2.953, 19.47], [-1.426, 0.68, 19.788], [-8.264, 0.572, 19.157], [-4.435, 3.947, 19.506], [-4.876, 6.947, 22.191], [-8.891, 3.462, 22.075], [-5.974, 0.086, 22.035], [-1.971, 3.573, 22.208], [-6.945, -3.955, 22.03], [-2.911, -0.47, 22.196], [-1.694, 6.604, 22.047], [-5.711, 3.121, 22.209], [-7.196, 4.656, 24.463], [-3.568, 7.906, 24.752], [-8.581, -2.663, 24.803], [-4.345, 1.114, 24.526], [-5.455, -2.757, 24.417], [-1.29, 0.533, 24.763], [-8.444, 0.492, 24.743], [-4.263, 4.055, 25.078]]}, "structure_relaxed_in_r2scan": {"lattice_angstrom": [[-2.007, 10.427, 0.0], [-8.027, -6.951, 0.0], [-2.095, -4.623, 44.337]], "species": ["Bi", "Bi", "In", "In", "In", "In", "Bi", "Bi", "In", "In", "Bi", "Bi", "Bi", "In", "In", "Ge", "Ge", "Ge", "Ge", "Ge", "Ge", "Ge", "Ge", "Ge", "Ge", "Ge", "Ge", "Ge", "Ge", "Ge", "Ge", "Ge", "Ge", "Ge", "Ge", "Ge", "Ge", "Ge", "Ge", "Ge", "Ge", "Ge", "Ge", "Ge", "Ge", "Ge", "Ge", "Ge", "Ge", "Ge", "Ge", "Ge", "Ge", "Ge", "Ge", "Ge", "Ge", "Ge", "Ge", "Ge", "Ge", "Ge", "Ge", "Ge", "Ge", "Ge", "Ge", "Ge", "Ge", "Ge", "Ge", "Ge", "Ge", "Ge", "Ge", "Ge", "Ge", "Ge", "Ge", "Ge", "Ge", "Ge", "Ge", "Ge", "Ge", "Ge", "Ge", "Ge", "Ge", "Ge", "Ge", "Ge", "Ge", "Ge", "Ge", "Ge", "Ge", "Ge", "Ge", "Ge", "Ge", "Ge", "Ge", "Ge", "Ge", "Ge", "Ge", "Ge", "Ge", "Ge", "Ge", "Ge", "Ge", "Ge", "Ge", "Ge", "Ge", "Ge", "Ge", "Ge", "Ge", "Ge", "Ge", "Ge", "Ge", "Ge", "Ge", "In", "In", "Bi", "Bi", "Bi", "In", "In", "Bi", "Bi", "In", "In", "In", "In", "Bi", "Bi", "In", "In", "In", "In", "Bi", "Bi", "Bi", "Bi", "Bi", "Bi", "Bi", "Bi", "In", "In", "In", "In", "In", "In", "In", "In", "Bi", "Bi", "Bi", "Bi"], "cartesian_positions_angstrom": [[-3.827, 4.57, -17.56], [-4.469, -2.73, -17.643], [-7.907, 3.998, -17.035], [-0.711, 4.411, -16.797], [-4.544, 0.475, -16.968], [-3.484, 7.592, -16.81], [-7.722, 0.857, -16.686], [-0.776, 1.262, -16.693], [-2.582, -0.91, -14.767], [-2.606, 5.5, -14.656], [-5.916, -1.743, -14.628], [-6.139, 5.783, -14.532], [-3.943, 2.572, -14.527], [-6.928, 2.614, -14.384], [-7.372, -4.398, -14.432], [-2.04, -1.146, -12.05], [-2.048, 5.796, -11.99], [-7.985, 2.332, -11.938], [-6.012, -1.226, -11.882], [-8.022, -4.625, -11.868], [-4.022, 2.304, -11.786], [-6.068, 5.752, -11.769], [-8.034, -0.013, -11.168], [-2.02, 10.405, -11.159], [-4.031, 6.975, -11.124], [-4.001, -0.043, -11.067], [-2.003, 3.498, -11.069], [-6.03, 3.445, -10.951], [-6.044, -3.5, -10.955], [-8.04, -0.006, -8.664], [-2.015, 10.408, -8.663], [-4.012, 6.956, -8.637], [-4.015, -0.01, -8.602], [-1.999, 3.481, -8.603], [-6.02, 3.468, -8.524], [-6.026, -3.481, -8.525], [-2.005, 8.105, -7.802], [-1.999, 1.152, -7.801], [-6.03, 1.133, -7.787], [-4.002, 4.642, -7.783], [-8.033, -2.304, -7.777], [-4.0, -2.323, -7.778], [-8.049, 4.614, -7.775], [-8.027, -2.317, -5.325], [-2.007, 8.11, -5.325], [-6.02, 1.158, -5.325], [-8.027, 4.634, -5.325], [-2.007, 1.158, -5.325], [-4.013, 4.634, -5.325], [-4.013, -2.317, -5.325], [-6.02, -1.158, -4.506], [-8.027, 2.317, -4.506], [-4.013, 2.317, -4.506], [-6.02, 5.793, -4.506], [-8.027, -4.634, -4.506], [-2.007, 5.793, -4.506], [-2.007, -1.158, -4.506], [-6.02, -1.158, -2.048], [-8.027, 2.317, -2.048], [-4.013, 2.317, -2.048], [-6.02, 5.793, -2.048], [-8.027, -4.634, -2.048], [-2.007, 5.793, -2.048], [-2.007, -1.158, -2.048], [-4.013, 0.0, -1.229], [-6.02, 3.476, -1.229], [-2.007, 3.476, -1.229], [-4.013, 6.951, -1.229], [-6.02, -3.476, -1.229], [-8.027, 0.0, -1.229], [-2.007, 10.427, -1.229], [-4.013, 0.0, 1.229], [-6.02, 3.476, 1.229], [-2.007, 3.476, 1.229], [-4.013, 6.951, 1.229], [-6.02, -3.476, 1.229], [-8.027, 0.0, 1.229], [0.0, 0.0, 1.229], [-2.007, 1.158, 2.048], [-4.013, 4.634, 2.048], [-8.027, -2.317, 2.048], [-2.007, 8.11, 2.048], [-4.013, -2.317, 2.048], [-6.02, 1.158, 2.048], [-8.027, 4.634, 2.048], [-2.007, 1.158, 4.506], [-4.013, 4.634, 4.506], [-8.027, -2.317, 4.506], [-2.007, 8.11, 4.506], [-4.013, -2.317, 4.506], [-6.02, 1.158, 4.506], [-8.027, 4.634, 4.506], [-8.027, -4.634, 5.325], [-2.007, 5.793, 5.325], [-6.02, -1.158, 5.325], [-8.027, 2.317, 5.325], [-2.007, -1.158, 5.325], [-4.013, 2.317, 5.325], [-6.02, 5.793, 5.325], [-4.012, 2.305, 7.78], [-2.006, -1.164, 7.78], [-6.03, 5.8, 7.784], [-8.032, -4.646, 7.781], [-8.04, 2.293, 7.781], [-1.993, 5.801, 7.794], [-6.045, -1.152, 7.797], [-6.031, 3.463, 8.539], [-2.004, 3.476, 8.581], [-4.009, 6.946, 8.591], [-6.042, -3.473, 8.602], [-4.017, -0.022, 8.593], [-10.028, 3.46, 8.604], [-8.031, 0.003, 8.702], [-6.063, 3.444, 10.971], [-2.025, 3.47, 11.04], [-4.022, 6.95, 11.052], [-6.075, -3.504, 11.07], [-4.051, -0.034, 11.052], [-10.047, 3.421, 11.07], [-8.066, 0.01, 11.231], [-4.074, 4.601, 11.781], [-2.017, 1.129, 11.804], [-8.038, 4.595, 11.859], [-4.053, -2.374, 11.875], [-5.995, 1.182, 11.936], [-8.072, -2.345, 11.978], [-2.08, 8.114, 12.049], [-4.876, 1.531, 14.357], [-7.357, 4.84, 14.417], [-1.876, 1.354, 14.548], [-4.155, 4.667, 14.535], [-4.001, -2.854, 14.631], [-8.559, -2.635, 14.651], [-2.682, 8.435, 14.743], [-8.829, 3.577, 16.681], [-5.776, -0.266, 16.602], [-9.536, -0.474, 16.736], [-2.637, -0.664, 16.996], [-6.767, -3.729, 16.808], [-5.92, 2.857, 17.027], [-4.507, 6.579, 17.63], [-1.889, 3.461, 17.506], [-7.631, 4.461, 19.472], [-3.197, 8.104, 19.786], [-8.3, -2.342, 19.725], [-4.564, 0.74, 19.379], [-5.268, -2.96, 19.371], [-1.478, 0.662, 19.645], [-8.252, 0.637, 19.403], [-4.424, 3.947, 19.473], [-4.778, 7.015, 22.21], [-8.808, 3.544, 22.085], [-5.885, 0.111, 22.084], [-1.87, 3.579, 22.222], [-6.828, -3.837, 22.085], [-2.816, -0.362, 22.223], [-1.666, 6.608, 22.078], [-5.691, 3.143, 22.23], [-7.246, 4.597, 24.54], [-3.664, 7.94, 24.853], [-8.574, -2.744, 24.931], [-4.31, 1.135, 24.579], [-5.491, -2.838, 24.671], [-1.294, 0.517, 24.95], [-8.489, 0.448, 24.858], [-4.256, 4.115, 24.912]]}}], "notes_on_the_results": {"notes": ["at hole barriers under 0.02 eV the Fermi level is inside r²SCAN's own valence band, whose holes may hold the barrier up"]}, "run_times": ["structure search with the learned potential PET-MAD, 3 runs (69 to 166 atoms): 269 to 992 s each on 16 vCPUs (AMD EPYC, Intel Xeon).", "r²SCAN relaxation in our DFT code, 2 runs (69 to 122 atoms): 232 to 295 s each on 16 vCPUs (AMD EPYC).", "r²SCAN single point in our DFT code (122 atoms): 235 s on 60 vCPUs (AMD EPYC).", "r²SCAN single point in our DFT code (69 atoms): 56 s on 16 vCPUs (AMD EPYC).", "r²SCAN relaxation in our DFT code (166 atoms): 313 s on 60 vCPUs (Intel Xeon).", "r²SCAN single point in our DFT code (166 atoms): 231 s on 60 vCPUs (Intel Xeon)."]}